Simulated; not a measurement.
{"formula": "C10H9Cl2NO3", "space_group": "P-1", "property": "spin–orbit splittings at the band edges", "method": {"name": "r²SCAN with spin–orbit coupling", "program": "dft", "known_error": "In our tests on 11 semiconductors with no atom heavier than tellurium, r²SCAN's split-off energies were typically 5% under the measured ones (in Carrier and Wei, arXiv:cond-mat/0403409), while its gaps are usually too narrow, and its spin splittings have had only one test against measurement (Sakano et al., arXiv:1205.3005)."}, "notes": ["The bands, and so the gap, were made self-consistent with spin–orbit coupling, with no atom moved.", "The crystal has an inversion, which with time reversal keeps every level twofold, so no band's spins are split.", "Coordinates of k are in the reciprocal axes of the conventional cell.", "The remaining notes are on the crystal's structure and ground state.", "In a crystal of molecules, the gap in r²SCAN+rVV10 was typically 35 to 45% narrower than by G₀W₀ in our tests."], "caution": "The crystal's structure or ground state is in some doubt; see the notes after the results.", "structure": {"cell": {"a": 7.078, "b": 7.722, "c": 10.607, "alpha": 83.82, "beta": 87.36, "gamma": 65.72}, "sites": [["C", "2i", 0.0609, 0.2374, 0.1256], ["C", "2i", 0.1003, 0.2532, 0.2593], ["C", "2i", 0.1056, 0.649, 0.9421], ["C", "2i", 0.2119, 0.1817, 0.5144], ["C", "2i", 0.2251, 0.0349, 0.4435], ["C", "2i", 0.2627, 0.1451, 0.6419], ["C", "2i", 0.2872, 0.8511, 0.5081], ["C", "2i", 0.3274, 0.9619, 0.7057], ["C", "2i", 0.3372, 0.816, 0.6366], ["C", "2i", 0.3819, 0.9262, 0.8437], ["H", "2i", 0.0397, 0.6551, 0.6928], ["H", "2i", 0.1789, 0.1217, 0.0798], ["H", "2i", 0.1661, 0.3253, 0.4698], ["H", "2i", 0.2192, 0.3091, 0.2646], ["H", "2i", 0.2554, 0.2624, 0.6925], ["H", "2i", 0.2418, 0.9607, 0.9019], ["H", "2i", 0.458, 0.016, 0.8678], ["H", "2i", 0.3901, 0.6703, 0.6796], ["H", "2i", 0.517, 0.223, 0.1295], ["O", "2i", 0.1769, 0.0613, 0.3199], ["O", "2i", 0.2743, 0.5595, 0.5085], ["O", "2i", 0.34, 0.6891, 0.3302], ["N", "2i", 0.3013, 0.6906, 0.4441], ["Cl", "2i", 0.1379, 0.6819, 0.0963], ["Cl", "2i", 0.3093, 0.4594, 0.8848]], "relaxed_in": "r²SCAN+rVV10", "starting_structure": "a measured one from the Crystallography Open Database"}, "values": {"r²SCAN_gap_without_the_coupling_eV": 2.3, "r²SCAN_gap_with_the_coupling_eV": 2.3, "valence_top_at": "near k = (0.5, 0.33, 0.42)", "conduction_bottom_at": "zone-boundary point k = (0.5, 0.5, 0)", "valence_spin_splitting_meV": 0, "valence_spin_splitting_coefficient_α_eV_Å": 0, "conduction_spin_splitting_meV": 0, "conduction_spin_splitting_coefficient_α_eV_Å": 0}, "ground_state": {"method": "r²SCAN+rVV10", "program": "dft", "energy_above_hull_meV_per_atom": 439, "magnetic_order": "none"}, "notes_on_the_results": {"notes": ["Without the coupling, neither edge is a threefold level that lies clear of the other bands, so no split-off energy is given.", "The remaining notes are on the crystal's structure and ground state.", "Its volume ends 9% smaller and its cell's a ends 6% shorter than in the measured structure from which it began. The calculation leaves out thermal and zero-point expansion."]}, "run_times": {"this_property": ["r²SCAN single point, 2 runs (50 atoms): 9 s (18 k-points) and 25 s (80 k-points) on 16 vCPUs (Intel Xeon).", "r²SCAN single point with band energies, 2 runs (50 atoms, 18 k-points): 21 s (bands at 68 k-points) and 23 s (bands at 88 k-points) on 16 vCPUs (Intel Xeon).", "r²SCAN+SOC single point with band energies (50 atoms, 18 k-points, with a search for the band edges over many further k-points): 27 s on 16 vCPUs (Intel Xeon).", "Together these used 28 vCPU-minutes."]}}